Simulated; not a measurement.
{"formula": "Mg3Ni3PdO8", "space_group": "R-3m", "property": "magnetic ordering temperature, exchange couplings and magnons", "method": {"name": "r²SCAN+U (U = 2.4 eV on Ni) fit to collinear orders' energies, with a classical Monte Carlo", "program": "The DFT code and UppASD 6.0.2", "known_error": "On oxides and fluorides with a U it was mostly too low, and came within a quarter of the measured ordering temperature for 7 of 9 in our first test but only 1 of 11 in a second, where it gave 0.1 to 2 times the measured one, and it was far too high for a ferromagnetic iodide."}, "notes": ["The couplings are from the energies of collinear orders, with the relaxed crystal held. 17 runs were made, in cells of up to 30 atoms. The k-meshes have 32 to 64 points.", "The Curie–Weiss temperature is much rougher than an ordering temperature, and can have the wrong sign where couplings compete.", "A coupling's neighbours are the number of such pairs that an atom of its first site has, on average.", "With the same couplings, quantum spins S would have mean-field and Curie–Weiss temperatures (S + 1)/S times as large as these classical ones.", "With a U the couplings and magnons may still be too strong. Classical spins order too low, which can hide that in the temperature.", "The remaining notes are on the crystal's structure and ground state.", "In our tests on oxides of divalent Mn or Ni, the gap in r²SCAN with a U was mostly too narrow, by up to 1.8 eV.", "r²SCAN+U can choose the wrong magnetic order, or give one to a crystal that really has none."], "caution": "Some of these results are doubtful; see the notes after them.", "structure": {"cell": {"a": 5.961, "c": 14.516}, "sites": [["Mg", "9d", 0.5, 0, 0.5], ["Ni", "9e", 0.5, 0, 0], ["Pd", "3a", 0, 0, 0], ["O", "6c", 0, 0, 0.2485], ["O", "18h", 0.1581, 0.8419, 0.0791]], "relaxed_in": "r²SCAN+U (U = 2.4 eV on Ni)", "starting_structure": "a calculated one from the Alexandria database"}, "values": {"neel_temperature_K": null, "mean_field_temperature_K": 33, "curie_weiss_temperature_K": 18, "model_keeps_the_order": true, "magnon_bandwidth_meV": 16, "fastest_magnon_speed_km_per_s": 1.4, "mean_spins_with_what_they_induce_μB": {"Ni": 2.0}, "chief_couplings": [{"pair": "Ni–Ni", "distance_Å": 2.98, "neighbours": 4, "spins": "parallel", "J_meV": 2.43}, {"pair": "Ni–Ni", "distance_Å": 5.14, "neighbours": 4, "spins": "opposed", "J_meV": 0.04}, {"pair": "Ni–Ni", "distance_Å": 5.16, "neighbours": 4, "spins": "parallel", "J_meV": -0.01}, {"pair": "Ni–Ni", "distance_Å": 5.94, "neighbours": 4, "spins": "opposed", "J_meV": -0.39}, {"pair": "Ni–Ni", "distance_Å": 5.94, "neighbours": 2, "spins": "opposed", "J_meV": -0.12}, {"pair": "Ni–Ni", "distance_Å": 5.96, "neighbours": 2, "spins": "parallel", "J_meV": -0.89}, {"pair": "Ni–Ni", "distance_Å": 5.96, "neighbours": 4, "spins": "parallel", "J_meV": -0.34}, {"pair": "Ni–Ni", "distance_Å": 6.64, "neighbours": 8, "spins": "opposed", "J_meV": -0.03}]}, "ground_state": {"method": "r²SCAN+U", "program": "dft", "energy_above_hull_meV_per_atom": 10, "magnetic_order": "antiferromagnetic"}, "notes_on_the_results": {"notes": ["They are fitted to E = −Σ J e·e over pairs of unit vectors, so a positive J favours parallel spins. There are 8 couplings, out to 6.6 Å, which take in those of longer bonds. The fit misses the energies by 0.00 meV per spin, where those energies span 8.3 meV per spin.", "All of one atom's couplings add up to: Ni +8.44 meV. In such a sum each counts as positive where it favours this order. In the model, parallel spins lie 1.9 meV per spin above this order, with the structure held.", "This order isn't quite stable in the model, but cooling it in UppASD finds nothing that is lower by a thousandth of its energy.", "In a classical Monte Carlo (UppASD) it orders at 14 K, against 33 K in mean field. In two directions or three the order has next to no stiffness against a slow twist, since its couplings are weak there, or cancel. The Monte Carlo's figure then rests on what little holds the order together, and on the shape of the sample that was simulated, so it isn't given as a value. Whether and where the real crystal orders would also depend on quantum fluctuations and on the anisotropy, which is left out.", "The magnons are from linear spin-wave theory without anisotropy. The long waves' speed in the slowest direction couldn't be settled."]}, "run_times": {"this_property": ["r²SCAN+U single point, 4 runs (spin-polarised): from 14 s (15 atoms, 4×4×4 k-mesh) to 34 s (30 atoms, 32 k-points) on 4 vCPUs (AMD EPYC), summing to 95 s.", "r²SCAN+U single point, 13 runs (30 atoms, spin-polarised): from 12 s to 26 s (both of those: 36 k-points) on 16 vCPUs (AMD EPYC), summing to 4.0 min.", "UppASD, classical Heisenberg Monte Carlo temperature scan with the model's ground state and spin waves (6 spins and 96 couplings per cell, supercells of some thousands of spins): 43 s on 16 vCPUs (AMD EPYC).", "Together these used 83 vCPU-minutes."]}}